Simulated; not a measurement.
{"formula": "K2Nb3Br9", "space_group": "C2/m", "property": "Bader charges", "method": {"name": "r²SCAN+rVV10, with Bader's analysis of the density", "program": "our DFT code", "known_error": "In our tests on over 100 crystals, our DFT code's and VASP's mean charges of an element differed by 0.01 e in the median, and by about 0.3 e at most, in perchlorates, where our DFT code's match a calculation with all the electrons."}, "notes": ["Sites are numbered by element in the order of the structure's list, and are given only where an element's atoms differ by 0.05 e or more.", "A Bader charge is not an oxidation state: in a salt it's usually smaller, and in an alloy it also counts how the atoms share the space.", "Our own script averages the atoms' charges, and gives any maximum of the density on a bond between two like atoms of a non-metal or metalloid to those atoms.", "The remaining notes are on the crystal's structure and ground state.", "The gap of a halide in r²SCAN+rVV10 is typically 25 to 35% too narrow, by our tests."], "structure": {"cell": {"a": 10.694, "b": 16.894, "c": 9.937, "beta": 115.86}, "sites": [["K", "8j", 0.0989, 0.1598, 0.3252], ["Nb", "4i", 0.3886, 0, 0.1297], ["Nb", "8j", 0.1319, 0.4127, 0.1381], ["Br", "4g", 0, 0.2852, 0], ["Br", "4i", 0.173, 0, 0.662], ["Br", "4i", 0.2381, 0, 0.2995], ["Br", "8j", 0.0265, 0.3929, 0.3266], ["Br", "8j", 0.1901, 0.2065, 0.6742], ["Br", "8j", 0.2028, 0.1083, 0.99]], "relaxed_in": "r²SCAN+rVV10", "starting_structure": "a calculated one from the Materials Project"}, "values": {"mean_charges_e": {"K": 0.85, "Nb": 1.24, "Br": -0.6}, "charges_of_unlike_sites_e": {"Br1": -0.56, "Br2": -0.57, "Br3": -0.7, "Br4": -0.52, "Br5": -0.71, "Br6": -0.56}, "mean_basin_volumes_Å3": {"K": 22.3, "Nb": 14.8, "Br": 34.9}}, "ground_state": {"method": "r²SCAN+rVV10", "program": "our DFT code", "energy_above_hull_meV_per_atom": 0, "magnetic_order": "none"}, "run_times": {"this_property": ["Our DFT code, r²SCAN+rVV10 single point with Bader charges (28 atoms, 60 k-points): 31 s on 16 vCPUs (AMD EPYC)."]}}